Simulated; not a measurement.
{"formula": "HgAs2Cl6", "space_group": "C2/c", "property": "plasma frequency and Fermi velocity", "method": {"name": "r²SCAN+rVV10", "program": "The DFT code and BoltzTraP2 26.3.1", "known_error": "In our tests on 28 metals, its plasma frequencies missed the measured ones by 13% in the median and were mostly too high, most of all in the magnets Fe and FeSn, at 1.7 and 2.6 times the measured."}, "notes": ["BoltzTraP2 interpolated the bands from 2528 irreducible k-points. The sums over the Fermi surface are at 300 K, without spin–orbit coupling. The plasma frequency is Drude's, unscreened. All electrons are taken to have one mean free path λ, which isn't calculated. Correlations that make electrons heavier are left out."], "caution": "Some of these results are doubtful; see the notes after them.", "values": {"plasma_frequency_eV": 2.33, "rms_fermi_velocity_1e5_m_per_s": 4.81, "resistivity_times_mean_free_path_1e-16_ohm_m2": 68.8, "lowest_plasma_frequency_eV": 0.15, "highest_plasma_frequency_eV": 4.04, "resistivity_times_mean_free_path_along_best_axis_1e-16_ohm_m2": 23.2, "resistivity_times_mean_free_path_along_worst_axis_1e-16_ohm_m2": null}, "structure": {"cell": {"a": 14.173, "b": 13.808, "c": 5.568, "beta": 109.7}, "sites": [["Hg", "4e", 0, 0.0001, 0.25], ["As", "8f", 0.1183, 0.3739, 0.603], ["Cl", "8f", 0.1205, 0.3872, 0.1964], ["Cl", "8f", 0.1009, 0.2173, 0.6036], ["Cl", "8f", 0.2205, 0.1129, 0.2027]], "relaxed_in": "r²SCAN+rVV10", "starting_structure": "a calculated one from the Alexandria database"}, "ground_state": {"method": "r²SCAN+rVV10", "program": "dft", "energy_above_hull_meV_per_atom": 95, "magnetic_order": "none"}, "notes_on_the_results": {"notes": ["The plasma frequency is 4.04 eV along c, 0.17 normal to the bc plane and 0.15 along b, with a root mean square of 2.33. On their own k-mesh, these sums have 0.26 states per eV and atom at the Fermi level.", "The resistivity times λ is 23.2 × 10⁻¹⁶ Ω m² along c, 3500 normal to the bc plane and 4900 along b, with a harmonic mean of 68.8. A product of over 999 isn't given as a value, since it is only rough, and the k-mesh's noise can make it far too low.", "A plasma frequency under 0.2 eV may be mostly the k-mesh's noise.", "Its free electrons move almost only along one direction. Such a metal often opens a gap by a Peierls distortion, which needs a larger cell or less symmetry than the relaxation allows.", "The remaining notes are on the crystal's structure and ground state.", "The crystal's relaxation moved far from the starting structure."]}, "run_times": {"this_property": ["r²SCAN+rVV10 single point with band energies, 12 runs (18 atoms, 105 k-points): from 16 s (bands at 128 k-points) to 2.2 min (bands at 843 k-points) on 16 vCPUs, summing to 12 min.", "BoltzTraP2, band interpolation and Boltzmann transport, 5 runs (18 atoms, 5 bands): from 2 s (53 irreducible k-points) to 33 s (2,528 irreducible k-points) on 4 vCPUs, summing to 48 s.", "Together these used 3.2 vCPU-hours."]}}